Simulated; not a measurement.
{"formula": "Nb2P4O15", "space_group": "P2_1", "property": "point defect", "of": {"defect": "W on Nb's site", "site": ["Nb", "2a", 0.2158, 0.9766, 0.8975]}, "method": {"name": "HSE06 supercell at one k-point, with the atoms held where r²SCAN left them after a search in PBEsol, and corrected for its size", "program": "VASP 6.6.1, with our DFT code for the band gap and the permittivities, and pydefect 0.10.1 for the correction"}, "notes": ["Only the nearest neighbours are listed, so longer bonds may be left out.", "In such a compound of Nb, HSE06's gap may be too wide as well as too narrow, and the levels' depths err with it.", "Spin–orbit coupling is left out, though it is strong in the 5d shell of W, so any level or spin that involves that shell is less sure.", "The remaining notes are on the crystal's structure and ground state.", "In a wide-gap oxide of Ti, V, Nb, Ta, Mo or W, the gap in r²SCAN is typically 0 to 15% below the measured edge of absorption, by our tests."], "caution": "Some of these results are doubtful; see the notes after them.", "structure": {"cell": {"a": 8.435, "b": 6.649, "c": 10.951, "beta": 105.79}, "sites": [["Nb", "2a", 0.1961, 0, 0.4017], ["Nb", "2a", 0.2158, 0.9766, 0.8975], ["P", "2a", 0.1732, 0.6731, 0.1432], ["P", "2a", 0.1901, 0.2971, 0.6577], ["P", "2a", 0.413, 0.6149, 0.6113], ["P", "2a", 0.4163, 0.3512, 0.1456], ["O", "2a", 0.0153, 0.5566, 0.094], ["O", "2a", 0.0355, 0.4152, 0.5983], ["O", "2a", 0.1606, 0.2149, 0.3159], ["O", "2a", 0.1707, 0.809, 0.7769], ["O", "2a", 0.1735, 0.809, 0.2534], ["O", "2a", 0.1993, 0.2271, 0.7909], ["O", "2a", 0.2193, 0.1273, 0.5739], ["O", "2a", 0.2218, 0.7826, 0.0376], ["O", "2a", 0.2815, 0.7108, 0.5113], ["O", "2a", 0.3089, 0.1986, 0.0661], ["O", "2a", 0.319, 0.5193, 0.1975], ["O", "2a", 0.3451, 0.4425, 0.6823], ["O", "2a", 0.4463, 0.0215, 0.4294], ["O", "2a", 0.464, 0.957, 0.9143], ["O", "2a", 0.4818, 0.7692, 0.7213]], "relaxed_in": "r²SCAN", "starting_structure": "a calculated one from the Materials Project"}, "values": {"host_band_gap_eV": 5.34, "stable_charges": [1, 0], "further_charges_may_be_stable": true, "transition_levels": [{"charges": "+1/0", "above_valence_band_eV": 3.32, "below_conduction_band_eV": 2.02}]}, "ground_state": {"method": "r²SCAN", "program": "our DFT code", "energy_above_hull_meV_per_atom": 15, "magnetic_order": "none"}, "notes_on_the_results": {"notes": ["Charges from +1 to −1 were calculated, in a supercell of 84 atoms whose images lie 10.7 Å apart. There, at one mean-value k-point, away from Γ, VASP relaxed twelve defect structures with PBEsol, and then, with r²SCAN, the best at each charge that the defect held. A relaxation stops, often at its first step in the second functional, once it is predicted to gain under 4 meV more in the first or 8 meV in the second, and that gain is counted. One that runs out of steps may have up to 50 meV left. The size correction (after Kumagai and Oba) uses a static permittivity of 6.6 to 8.3 by axis. Of three sites it is on the one that is lowest at a charge of +1, by 0.06 and 0.06 eV in PBEsol. Its other charges were started only there, and on another site its levels may differ. Of the four sites that Nb has, only three were calculated.", "VASP then ran HSE06 on two of the defect's structures and on the perfect cell, with the atoms held. Those are the states that were stable in r²SCAN or might become so, with any other spin that lay lowest in PBEsol but that neither of the two could hold, and the hybrid hasn't tested any other charge. The valence-band top is the perfect cell's highest level, moved by r²SCAN's step from its k-point to the true top, and the gap of 5.3 eV is HSE06's by our DFT code.", "As the Fermi level rises through the gap, the defect's charge goes from +1 to 0. (+1/0) lies 3.32 eV above the valence-band top and 2.02 eV below the conduction-band bottom. No negative state was found to be stable in the gap.", "Counting from the valence-band top, the study from r²SCAN's energies, in the same gap, has (+1/0) at 3.55 eV.", "At a charge of +1, it has 5 O at 1.68 to 1.96 Å, where Nb had 5 O at 1.69 to 2.06 Å. At a charge of 0, with one unpaired electron and 84% of the atoms' spin on one W, it has 5 O at 1.68 to 2.06 Å, where Nb had 5 O at 1.69 to 2.06 Å.", "Where W has a partly filled d or f shell, its levels are less sure, since its structures and spins come from semilocal functionals, and a hybrid too can misplace such a shell. At a charge of −1 the extra electrons spread widely from each of the search's usual starting structures that settled in PBEsol, whose conduction band lies too low. So four distorted starting structures were relaxed again at a k-point where that band lies 0.07 eV higher. None gave a settled structure with those electrons localised in the gap. A DX centre isn't ruled out.", "The remaining notes are on the crystal's structure and ground state.", "The crystal's relaxation began in space group P1 with 42 atoms in the primitive cell, and ended within 0.03 Å of the higher symmetry of space group P2_1."], "on_the_method": {"known_error": "Twenty donors' levels were 0.13 eV from measured ones on average, but the eight deeper than 0.1 eV were 0.3 off and the worst 1.2."}}, "run_times": {"this_property": ["Our DFT code, r²SCAN single point, 2 runs (42 atoms): 22 s (18 k-points) and 73 s (72 k-points) on 16 vCPUs (Intel Xeon).", "Our DFT code, HSE06 single point with band energies (42 atoms, 12 k-points, bands at 1 k-point): 7.6 min on 16 vCPUs (Intel Xeon).", "Our DFT code, r²SCAN single point with band energies (42 atoms, 45 k-points, bands at 4 k-points): 46 s on 16 vCPUs (Intel Xeon).", "Our DFT code, r²SCAN DFPT Γ-point phonons, permittivity and Born charges with their ground state (42 atoms, 18 k-points, further k-points of its own for the field's response): 4.5 min on 16 vCPUs (AMD EPYC).", "pydefect, finite-size charge corrections, 13 runs: 1 to 5 s each on 4 vCPUs, summing to 29 s.", "Its runs, timed or not, include those on the perfect crystal, and the semilocal search for the defect's structures."]}}